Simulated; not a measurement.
{"series": "On bare amorphous HfO₂, one Hf atom takes 4 of an anionic ligand", "what_changes": "the ligand", "about": "These values are gathered from the members' own records, and the series may have further members that aren't given here. A pair of members is compared in the methods that have both. The methods disagree on it if two put it in opposite orders, each by more than any stated margin, and it's otherwise too close to tell if one is within that margin. Signs are counted likewise. A percentage is null where the mean size is within the margin. Agreement between methods doesn't show that they're right.", "quantities": [{"quantity": "the energy to take up the last ligand from its acid, in eV", "methods_and_checks": ["A model of a step in thermal atomic layer etching. Materials and reagents are varied systematically, so this pair needn't be a known or workable etch. Each value is the energy of its equation's right side less the left, so a large positive one is a very unfavourable step. What isn't in square brackets is a gas. Each gas is the one written molecule, though some would condense or form dimers, as those of Al and Ga do strongly. Plane-wave PAW DFT, with no zero-point terms. Learned potentials proposed the structures, r²SCAN+rVV10 converged them, and any other method is a single point on those. RPBE has no dispersion term, so can put a state that dispersion binds, as it does a large adsorbed molecule, far too high. This sort missed our check against whether acetylacetone etches oxide powders continuously, a little or not at all, which tests only an order. Over 9 cases, the energy of an atom's whole removal from one flat face in r²SCAN+rVV10 put 7 of 20 like pairs (35%) in the measured order, where the mark was 75% and chance gives 50%. So these energies alone don't tell which oxides an acid etches. No other acid was tested. Split afterwards, 4 of 6 pairs of one valence were right, but only 3 of the other 14. The likely reason is that these energies lack the entropy of the gas that is used up, and so favour a metal that takes more ligands. With two or more ligands on the atom, one search alone can miss a far lower form. "], "members": [{"member": "CF₃COO", "note": "[Hf with 3 CF₃COO, 3 H] + CF₃COOH → [Hf with 4 CF₃COO, 4 H]. With 3 CF₃COO, a ligand is mainly bonded to a neighbouring Hf atom. With 4 CF₃COO, 1 of the surface's own O has changed site. That state's energy includes this, on which the methods can differ much. With 4 CF₃COO, the Hf atom has moved 2.2 Å from its site, and is already partly removed. By a learned potential, the surface with 4 CF₃COO on its Hf atom and 4 H on its O atoms is metastable by about 0.9 eV. Its own record lists a doubt.", "r²SCAN+rVV10": -1.18, "HSE06-D3(BJ)": -0.99, "rev-vdW-DF2": -0.97, "ωB97M-V": -0.98}, {"member": "CH₃COO", "note": "[Hf with 3 CH₃COO, 3 H] + CH₃COOH → [Hf with 4 CH₃COO, 4 H]. With 3 CH₃COO, 1 of the surface's own O has changed site. That state's energy includes this, on which the methods can differ much. With 4 CH₃COO, 1 of the surface's own O has changed site. That state's energy includes this, on which the methods can differ much. With 4 CH₃COO, a ligand is mainly bonded to a neighbouring Hf atom. By a learned potential, the surface with 4 CH₃COO on its Hf atom and 4 H on its O atoms is metastable by about 0.6 eV. Its own record lists a doubt.", "r²SCAN+rVV10": -1.02, "HSE06-D3(BJ)": -0.92, "ωB97M-V": -1.06}, {"member": "HCOO", "note": "[Hf with 3 HCOO, 3 H] + HCOOH → [Hf with 4 HCOO, 4 H]. With 3 HCOO, 1 of the surface's own O has changed site. That state's energy includes this, on which the methods can differ much. With 4 HCOO, 1 of the surface's own O has changed site. That state's energy includes this, on which the methods can differ much. With 4 HCOO, a ligand is mainly bonded to a neighbouring Hf atom. By a learned potential, the surface with 4 HCOO on its Hf atom and 4 H on its O atoms is metastable by about 0.5 eV. Its own record lists a doubt.", "r²SCAN+rVV10": -1.06, "HSE06-D3(BJ)": -0.94, "ωB97M-V": -1.11}, {"member": "OCH₃", "note": "[Hf with 3 OCH₃, 3 H] + CH₃OH → [Hf with 4 OCH₃, 4 H]. With 3 OCH₃, 1 of the surface's own O has changed site. That state's energy includes this, on which the methods can differ much. With 4 OCH₃, 1 of the surface's own O has changed site. That state's energy includes this, on which the methods can differ much. By a learned potential, the surface with 4 OCH₃ on its Hf atom and 4 H on its O atoms is metastable by about 0.3 eV. Its own record lists a doubt.", "r²SCAN+rVV10": -0.7, "HSE06-D3(BJ)": -0.59, "rev-vdW-DF2": -0.53, "RPBE": 0.24, "ωB97M-V": -0.63}, {"member": "acac", "note": "[Hf with 3 acac, 3 H] + Hacac → [Hf with 4 acac, 4 H]. With 3 acac, the Hf atom has moved 2.8 Å from its site, and is already partly removed. With 3 acac, a ligand is mainly bonded to a neighbouring Hf atom. With 4 acac, the Hf atom has moved 5.6 Å from its site, and is already partly removed. acac is acetylacetonate. By a learned potential, the surface with 4 acac on its Hf atom and 4 H on its O atoms is metastable by about 0.3 eV. Its own record lists a doubt.", "r²SCAN+rVV10": -0.82, "HSE06-D3(BJ)": -0.68, "rev-vdW-DF2": -0.6, "RPBE": 0.44, "ωB97M-V": -0.94}, {"member": "hfac", "note": "[Hf with 3 hfac, 3 H] + Hhfac → [Hf with 4 hfac, 4 H]. With 3 hfac, the Hf atom has moved 3.0 Å from its site, and is already partly removed. With 4 hfac, the Hf atom has moved 5.3 Å from its site, and is already partly removed. hfac is hexafluoroacetylacetonate. By a learned potential, the surface with 4 hfac on its Hf atom and 4 H on its O atoms is metastable by about 0.9 eV. Its own record lists a doubt.", "r²SCAN+rVV10": -0.98, "HSE06-D3(BJ)": -0.69, "rev-vdW-DF2": -0.66, "RPBE": 0.65, "ωB97M-V": -1.08}, {"member": "tfac", "note": "[Hf with 3 tfac, 3 H] + Htfac → [Hf with 4 tfac, 4 H]. With 3 tfac, the Hf atom has moved 2.9 Å from its site, and is already partly removed. With 4 tfac, the Hf atom has moved 5.3 Å from its site, and is already partly removed. tfac is trifluoroacetylacetonate. By a learned potential, the surface with 3 tfac on its Hf atom and 3 H on its O atoms is metastable by about 0.7 eV. Its own record lists a doubt.", "r²SCAN+rVV10": -0.96, "HSE06-D3(BJ)": -0.71, "rev-vdW-DF2": -0.67, "RPBE": 0.57, "ωB97M-V": -1.06}]}, {"quantity": "the energy for the atom to leave with its ligands, in eV", "methods_and_checks": ["A model of a step in thermal atomic layer etching. Materials and reagents are varied systematically, so this pair needn't be a known or workable etch. Each value is the energy of its equation's right side less the left, so a large positive one is a very unfavourable step. What isn't in square brackets is a gas. Each gas is the one written molecule, though some would condense or form dimers, as those of Al and Ga do strongly. Plane-wave PAW DFT, with no zero-point terms. Learned potentials proposed the structures, r²SCAN+rVV10 converged them, and any other method is a single point on those. RPBE has no dispersion term, so can put a state that dispersion binds, as it does a large adsorbed molecule, far too high. This sort missed our check against whether acetylacetone etches oxide powders continuously, a little or not at all, which tests only an order. Over 9 cases, the energy of an atom's whole removal from one flat face in r²SCAN+rVV10 put 7 of 20 like pairs (35%) in the measured order, where the mark was 75% and chance gives 50%. So these energies alone don't tell which oxides an acid etches. No other acid was tested. Split afterwards, 4 of 6 pairs of one valence were right, but only 3 of the other 14. The likely reason is that these energies lack the entropy of the gas that is used up, and so favour a metal that takes more ligands. With two or more ligands on the atom, one search alone can miss a far lower form. "], "members": [{"member": "CF₃COO", "note": "[Hf with 4 CF₃COO, 4 H] → [vacancy, 4 H] + Hf(CF₃COO)₄. With 4 CF₃COO, 1 of the surface's own O has changed site. That state's energy includes this, on which the methods can differ much. With 4 CF₃COO, the Hf atom has moved 2.2 Å from its site, and is already partly removed. By a learned potential, the surface with 4 CF₃COO on its Hf atom and 4 H on its O atoms is metastable by about 0.9 eV. Its own record lists a doubt.", "r²SCAN+rVV10": 4.62, "HSE06-D3(BJ)": 4.41, "rev-vdW-DF2": 3.75, "ωB97M-V": 4.74}, {"member": "CH₃COO", "note": "[Hf with 4 CH₃COO, 4 H] → [vacancy, 4 H] + Hf(CH₃COO)₄. With 4 CH₃COO, 1 of the surface's own O has changed site. That state's energy includes this, on which the methods can differ much. With 4 CH₃COO, a ligand is mainly bonded to a neighbouring Hf atom. By a learned potential, the surface with 4 CH₃COO on its Hf atom and 4 H on its O atoms is metastable by about 0.6 eV. Its own record lists a doubt.", "r²SCAN+rVV10": 3.63, "HSE06-D3(BJ)": 3.66, "rev-vdW-DF2": 2.76, "ωB97M-V": 3.93}, {"member": "HCOO", "note": "[Hf with 4 HCOO, 4 H] → [vacancy, 4 H] + Hf(HCOO)₄. With 4 HCOO, 1 of the surface's own O has changed site. That state's energy includes this, on which the methods can differ much. With 4 HCOO, a ligand is mainly bonded to a neighbouring Hf atom. By a learned potential, the surface with 4 HCOO on its Hf atom and 4 H on its O atoms is metastable by about 0.5 eV. Its own record lists a doubt.", "r²SCAN+rVV10": 3.84, "HSE06-D3(BJ)": 3.86, "rev-vdW-DF2": 3.03, "ωB97M-V": 4.11}, {"member": "OCH₃", "note": "[Hf with 4 OCH₃, 4 H] → [vacancy, 4 H] + Hf(OCH₃)₄. With 4 OCH₃, 1 of the surface's own O has changed site. That state's energy includes this, on which the methods can differ much. By a learned potential, the surface with 4 OCH₃ on its Hf atom and 4 H on its O atoms is metastable by about 0.3 eV. Its own record lists a doubt.", "r²SCAN+rVV10": 3.66, "HSE06-D3(BJ)": 3.45, "rev-vdW-DF2": 2.83, "RPBE": -0.42, "ωB97M-V": 3.8}, {"member": "acac", "note": "[Hf with 4 acac, 4 H] → [vacancy, 4 H] + Hf(acac)₄. With 4 acac, the Hf atom has moved 5.6 Å from its site, and is already partly removed. By a learned potential, the surface with 4 acac on its Hf atom and 4 H on its O atoms is metastable by about 0.3 eV. Its own record lists a doubt.", "r²SCAN+rVV10": 2.88, "HSE06-D3(BJ)": 3.11, "rev-vdW-DF2": 2.31, "RPBE": -0.99, "ωB97M-V": 3.13}, {"member": "hfac", "note": "[Hf with 4 hfac, 4 H] → [vacancy, 4 H] + Hf(hfac)₄. With 4 hfac, the Hf atom has moved 5.3 Å from its site, and is already partly removed. By a learned potential, the surface with 4 hfac on its Hf atom and 4 H on its O atoms is metastable by about 0.9 eV. Its own record lists a doubt.", "r²SCAN+rVV10": 2.79, "HSE06-D3(BJ)": 2.37, "rev-vdW-DF2": 1.84, "RPBE": -2.2, "ωB97M-V": 2.99}, {"member": "tfac", "note": "[Hf with 4 tfac, 4 H] → [vacancy, 4 H] + Hf(tfac)₄. With 4 tfac, the Hf atom has moved 5.3 Å from its site, and is already partly removed. By a learned potential, the surface with 4 tfac on its Hf atom and 4 H on its O atoms is metastable by about 0.2 eV. Its own record lists a doubt.", "r²SCAN+rVV10": 2.97, "HSE06-D3(BJ)": 3.04, "rev-vdW-DF2": 2.29, "RPBE": -1.18, "ωB97M-V": 3.19}]}, {"quantity": "the energy of the whole removal from this site, in eV", "methods_and_checks": ["A model of a step in thermal atomic layer etching. Materials and reagents are varied systematically, so this pair needn't be a known or workable etch. Each value is the energy of its equation's right side less the left, so a large positive one is a very unfavourable step. What isn't in square brackets is a gas. Each gas is the one written molecule, though some would condense or form dimers, as those of Al and Ga do strongly. Plane-wave PAW DFT, with no zero-point terms. Learned potentials proposed the structures, r²SCAN+rVV10 converged them, and any other method is a single point on those. RPBE has no dispersion term, so can put a state that dispersion binds, as it does a large adsorbed molecule, far too high. This sort missed our check against whether acetylacetone etches oxide powders continuously, a little or not at all, which tests only an order. Over 9 cases, the energy of an atom's whole removal from one flat face in r²SCAN+rVV10 put 7 of 20 like pairs (35%) in the measured order, where the mark was 75% and chance gives 50%. So these energies alone don't tell which oxides an acid etches. No other acid was tested. Split afterwards, 4 of 6 pairs of one valence were right, but only 3 of the other 14. The likely reason is that these energies lack the entropy of the gas that is used up, and so favour a metal that takes more ligands. With two or more ligands on the atom, one search alone can miss a far lower form. "], "members": [{"member": "CF₃COO", "note": "[surface] + 4 CF₃COOH → [vacancy, 4 H] + Hf(CF₃COO)₄. Its own record lists a doubt.", "r²SCAN+rVV10": -3.33, "HSE06-D3(BJ)": -2.85, "rev-vdW-DF2": -2.82, "RPBE": -2.1, "ωB97M-V": -3.18}, {"member": "CH₃COO", "note": "[surface] + 4 CH₃COOH → [vacancy, 4 H] + Hf(CH₃COO)₄. Its own record lists a doubt.", "r²SCAN+rVV10": -3.72, "HSE06-D3(BJ)": -3.25, "rev-vdW-DF2": -3.19, "RPBE": -2.43, "ωB97M-V": -3.58}, {"member": "HCOO", "note": "[surface] + 4 HCOOH → [vacancy, 4 H] + Hf(HCOO)₄. Its own record lists a doubt.", "r²SCAN+rVV10": -3.37, "HSE06-D3(BJ)": -2.87, "rev-vdW-DF2": -2.82, "RPBE": -2.12, "ωB97M-V": -3.23}, {"member": "OCH₃", "note": "[surface] + 4 CH₃OH → [vacancy, 4 H] + Hf(OCH₃)₄. Its own record lists a doubt.", "r²SCAN+rVV10": -2.07, "HSE06-D3(BJ)": -1.9, "rev-vdW-DF2": -1.96, "RPBE": -1.73, "ωB97M-V": -1.93}, {"member": "acac", "note": "[surface] + 4 Hacac → [vacancy, 4 H] + Hf(acac)₄. Its own record lists a doubt.", "r²SCAN+rVV10": -4.0, "HSE06-D3(BJ)": -3.55, "rev-vdW-DF2": -3.39, "RPBE": -1.95, "ωB97M-V": -4.16}, {"member": "hfac", "note": "[surface] + 4 Hhfac → [vacancy, 4 H] + Hf(hfac)₄. Its own record lists a doubt.", "r²SCAN+rVV10": -4.68, "HSE06-D3(BJ)": -4.13, "rev-vdW-DF2": -4.04, "RPBE": -2.53, "ωB97M-V": -4.69}, {"member": "tfac", "note": "[surface] + 4 Htfac → [vacancy, 4 H] + Hf(tfac)₄. Its own record lists a doubt.", "r²SCAN+rVV10": -4.31, "HSE06-D3(BJ)": -3.82, "rev-vdW-DF2": -3.66, "RPBE": -2.16, "ωB97M-V": -4.47}], "agreement": {"margin": 0.03, "all methods but RPBE": {"on_each_member's_sign": {"agree": 7, "disagree": 0}, "on_each_pair's_order": {"agree": 20, "disagree": 0, "too_close_to_tell": 1}}, "all methods": {"on_each_member's_sign": {"agree": 7, "disagree": 0}, "on_each_pair's_order": {"agree": 16, "disagree": 4, "too_close_to_tell": 1}}, "HSE06-D3(BJ) against r²SCAN+rVV10": {"on_each_member's_sign": {"agree": 7, "disagree": 0}, "on_each_pair's_order": {"agree": 20, "disagree": 0, "too_close_to_tell": 1}, "mean_difference": 0.444, "mean_absolute_difference_as_percent_of_the_mean_size": 12.2, "mean_absolute_difference_in_changes_between_members_as_percent_of_their_mean_size": 12.1}, "rev-vdW-DF2 against r²SCAN+rVV10": {"on_each_member's_sign": {"agree": 7, "disagree": 0}, "on_each_pair's_order": {"agree": 20, "disagree": 0, "too_close_to_tell": 1}, "mean_difference": 0.514, "mean_absolute_difference_as_percent_of_the_mean_size": 14.1, "mean_absolute_difference_in_changes_between_members_as_percent_of_their_mean_size": 18.8}, "ωB97M-V against r²SCAN+rVV10": {"on_each_member's_sign": {"agree": 7, "disagree": 0}, "on_each_pair's_order": {"agree": 21, "disagree": 0}, "mean_difference": 0.0343, "mean_absolute_difference_as_percent_of_the_mean_size": 3.5, "mean_absolute_difference_in_changes_between_members_as_percent_of_their_mean_size": 16.1}, "RPBE against r²SCAN+rVV10": {"on_each_member's_sign": {"agree": 7, "disagree": 0}, "on_each_pair's_order": {"agree": 16, "disagree": 4, "too_close_to_tell": 1}, "mean_difference": 1.49, "mean_absolute_difference_as_percent_of_the_mean_size": 41.1, "mean_absolute_difference_in_changes_between_members_as_percent_of_their_mean_size": 77.4}}}]}